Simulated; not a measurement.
{"formula": "GaTe", "space_group": "C2/m", "property": "band gap", "method": {"name": "HSE06, without phonons or spin–orbit coupling, but for the values that name the coupling", "program": "dft", "known_error": "In our tests on 150 semiconductors to which it gave 1 to 4 eV, HSE06 missed the measured gap by 0.3 eV on average, and was up to about 1 eV too narrow in ionic ones."}, "notes": ["HSE06's band edges were sought on its k-mesh, at points where the ground state's bands lie at or near their edges, and where its own levels pointed to a narrower gap. So a place that symmetry doesn't fix is usually taken from those bands, and is only rough.", "The change that spin–orbit coupling makes to the gap is from HSE06 made self-consistent with it.", "In our tests on 16 gaps under 4 eV, HSE06 with the coupling was 0.2 eV narrower than measured on average, and it can be 1 eV narrower in an ionic crystal.", "Coordinates of k are in the reciprocal axes of the conventional cell."], "values": {"band_gap_eV": 1.68, "gap_type": "indirect, but nearly direct", "valence_top_at": "zone-boundary point k = (1, 0, −0.5)", "conduction_bottom_at": "near k = (0.95, 0, −0.29)", "least_direct_gap_eV": 1.7, "least_direct_gap_at": "near k = (1, 0, −0.37)", "band_gap_with_spin_orbit_eV": 1.62, "least_direct_gap_with_spin_orbit_eV": 1.64}, "measured": ["The measured band gap is about 1.79 eV, extrapolated from 10 K, by photoreflectance, on a single crystal, taken here to be of the form with space group C2/m (Sta. Maria et al., ACS Applied Materials & Interfaces, 2025).", "Another published value of the band gap is about 1.64 eV, at room temperature, by optical absorption, on a single crystal, taken here to be of the form with space group C2/m (Vu, thesis, 2021).", "A measured gap includes the effects of vibrations and of spin–orbit coupling, which usually narrow it, and an optical one is lower again by the exciton's binding. Where the gap is indirect, a value that isn't said to be direct or indirect may be the lowest direct gap.", "Measured: band gap 1.7 eV (monoclinic).", "Measured: band gap 1.66 eV (monoclinic layered, photoluminescence).", "Measured: band gap 1.8 eV (layered, 0 K).", "Measured: band gap 1.66 eV (layered, 300 K)."], "structure": {"cell": {"a": 17.595, "b": 4.084, "c": 10.542, "beta": 105.27}, "sites": [["Ga", "4i", 0.0629, 0, 0.0825], ["Ga", "4i", 0.2604, 0, 0.6987], ["Ga", "4i", 0.3623, 0, 0.5829], ["Te", "4i", 0.0409, 0, 0.3254], ["Te", "4i", 0.3395, 0, 0.3248], ["Te", "4i", 0.345, 0, 0.9481]], "relaxed_in": "r²SCAN+rVV10", "starting_structure": "a measured one from the Crystallography Open Database"}, "ground_state": {"method": "r²SCAN+rVV10", "program": "dft", "energy_above_hull_meV_per_atom": 0, "band_gap_eV": 1.31, "band_gap_with_spin_orbit_eV": 1.26, "magnetic_order": "none"}, "notes_on_the_results": {"notes": ["At their nearest, the two edges' k-points lie 0.12 Å⁻¹ apart."]}, "run_times": {"this_property": ["HSE06 single point with band energies (12 atoms, 60 k-points, bands at 5 k-points): 1.8 min on 32 vCPUs (AMD EPYC).", "HSE06 single point with band energies (12 atoms, 15 k-points, bands at 3 k-points): 68 s on 16 vCPUs (AMD EPYC).", "HSE06+SOC single point with band energies (12 atoms, 15 k-points, bands at 3 k-points): 5.0 min on 32 vCPUs (AMD EPYC).", "Together these used 3.9 vCPU-hours."]}}